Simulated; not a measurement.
{"formula": "ZnP4O11", "space_group": "P-1", "property": "surface energy and band edges", "of": {"face": "(0 0 1)", "termination": "2 O (out of 3 O), with Zn at 0.53 Å, O (out of 3 O) at 0.66 Å and P at 1.02 Å beneath it as cut"}, "method": {"name": "r²SCAN on a slab", "program": "dft"}, "notes": ["The cut isn't flat, but goes round some atoms.", "The cut breaks 7.1 Zn–O (1.99 to 2.24 Å) and 2.4 P–O (1.58 Å) bonds per nm², for the two new faces together.", "The slab is bare and stoichiometric. A learned potential (PET-OMat) chose its cut and starting positions, from which r²SCAN relaxed it, with its middle held.", "The remaining notes are on the crystal's structure and ground state.", "The gap in r²SCAN is typically 20 to 30% too narrow, by our tests."], "caution": "Some of these results are doubtful; see the notes after them.", "values": {"surface_energy_J_per_m2": null, "ionisation_energy_eV": null, "electron_affinity_eV": null}, "structure": {"cell": {"a": 9.141, "b": 9.206, "c": 10.617, "alpha": 109.11, "beta": 108.18, "gamma": 90.89}, "sites": [["Zn", "2i", 0.2275, 0.2717, 0.0026], ["Zn", "2i", 0.2551, 0.7827, 0.5209], ["P", "2i", 0.091, 0.4504, 0.2538], ["P", "2i", 0.0957, 0.2282, 0.4102], ["P", "2i", 0.0945, 0.9025, 0.2581], ["P", "2i", 0.2387, 0.5752, 0.8864], ["P", "2i", 0.2626, 0.915, 0.0561], ["P", "2i", 0.4136, 0.1104, 0.7871], ["P", "2i", 0.4332, 0.2482, 0.5728], ["P", "2i", 0.4436, 0.5887, 0.7251], ["O", "2i", 0.032, 0.7577, 0.5341], ["O", "2i", 0.0579, 0.1942, 0.8096], ["O", "2i", 0.0779, 0.0841, 0.2746], ["O", "2i", 0.0801, 0.3387, 0.1131], ["O", "2i", 0.0873, 0.5252, 0.7523], ["O", "2i", 0.1397, 0.3671, 0.371], ["O", "2i", 0.1842, 0.8582, 0.1446], ["O", "2i", 0.1901, 0.6011, 0.322], ["O", "2i", 0.1937, 0.033, 1.0011], ["O", "2i", 0.2028, 0.9101, 0.3968], ["O", "2i", 0.2424, 0.5133, 0.9975], ["O", "2i", 0.25, 0.2272, 0.531], ["O", "2i", 0.2614, 0.7594, 0.9334], ["O", "2i", 0.2904, 0.9825, 0.6898], ["O", "2i", 0.3176, 0.643, 0.6324], ["O", "2i", 0.3703, 0.5262, 0.8222], ["O", "2i", 0.3899, 0.2361, 0.9053], ["O", "2i", 0.4059, 0.3147, 0.1881], ["O", "2i", 0.437, 0.9678, 0.1491], ["O", "2i", 0.4816, 0.4268, 0.6314], ["O", "2i", 0.4866, 0.1936, 0.7021], ["O", "2i", 0.4963, 0.1735, 0.4602]], "relaxed_in": "r²SCAN", "starting_structure": "a calculated one from the Materials Project", "slab": {"atoms": 192, "thickness_A": 28.4, "surface_cell": {"a": 9.14, "b": 9.21, "gamma": 90.9}}}, "ground_state": {"method": "r²SCAN", "program": "dft", "energy_above_hull_meV_per_atom": 0, "magnetic_order": "none"}, "notes_on_the_results": {"notes": ["More than 3.5 Å below the face, neighbouring atoms move 0.6 Å against each other as the slab relaxes, so it may no longer be a piece of this crystal. So its figures are unreliable, and none is given as a value."], "on_the_method": {"known_error": "None applies, since it gives no value."}}, "run_times": {"this_property": ["The learned potential PET-OMat, first guess at the structure, which DFT may not use (64 atoms): 20 s on 4 vCPUs (Intel Xeon).", "The learned potential PET-OMat, screening and relaxations of candidate slabs, 4 runs: from 5.8 min (at most 128 atoms, 1 face) to 40 min (at most 128 atoms, 12 faces) on 16 vCPUs (AMD EPYC), summing to 79 min.", "r²SCAN relaxation in a fixed cell, 7 runs (4 k-points, cell with vacuum): from 52 s (128 atoms, 9 steps) to 7.6 min (192 atoms, 12 steps) on 16 vCPUs, summing to 22 min.", "r²SCAN relaxation in a fixed cell (128 atoms, 4 k-points, cell with vacuum, 9 steps): 8 s on one H100 GPU.", "r²SCAN single point, 3 runs: from 43 s (64 atoms, 18 k-points) to 1.7 min (128 atoms, 6 k-points, cell with vacuum) on 4 vCPUs, summing to 3.3 min.", "r²SCAN single point, 11 runs: from 17 s (64 atoms, 3×3×3 k-mesh) to 2.2 min (192 atoms, 9 k-points, cell with vacuum) on 16 vCPUs, summing to 11 min.", "r²SCAN single point with band energies, 6 runs: from 12 s (64 atoms, 8 k-points, bands at 1 k-point) to 6.4 min (192 atoms, 6 k-points, bands at 14 k-points, cell with vacuum) on 16 vCPUs, summing to 20 min.", "HSE06 single point with band energies (64 atoms, 8 k-points, bands at 2 k-points): 62 s on 32 vCPUs (Intel Xeon).", "HSE06 single point, 3 runs (128 atoms, 4 k-points, cell with vacuum): 2.2 to 4.4 min each on 16 vCPUs, summing to 10 min.", "Together these used 39 vCPU-hours and 8 s of an H100.", "These runs were for 4 cuts of its faces together."]}}